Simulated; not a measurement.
{"step": "Ni(CH3CH(CH3)NCHCHNC(CH3)CH3)* → Ni* + CH3CH(CH3)NCHCHNC(CH3)CH3*", "face": "Ni(111)", "about": "Part of a network of reactions for the thermal atomic layer deposition of Ni on itself. The slab was cut from the crystal at rev-vdW-DF2's lattice (a = 3.497 Å), and is 6.1 Å thick, with its lowest 50% of atoms held. It's a magnet in rev-vdW-DF2, with up to 0.7 μB on an atom, and the learned potentials that proposed its structures take no spin. In rev-vdW-DF2's tests of this slab with Cl, CO and an adatom, a finer k-mesh than the energies' moved an energy of adsorption by up to 0.01 eV (0.8%), a wider cell (where the site was the same) by 0.007 eV (0.4%), and more held layers by 0.01 eV (0.6%), where the percentages are of those energies' mean size. r²SCAN+rVV10 makes the clean slab a stronger magnet than rev-vdW-DF2 does (0.81 μB an atom against 0.65), and can stand apart on it: counted from CH₄ and H₂, it puts a C atom 0.48 eV higher, against at most 0.13 on the pure metals without spin.", "method": "Plane-wave PAW DFT in our DFT code. rev-vdW-DF2 made the structures and vibrations, from starts that learned potentials proposed, and r²SCAN+rVV10, optB88-vdW and RPBE are single points on those structures. optB88-vdW is close kin to rev-vdW-DF2, so their agreement shows little, and RPBE has no dispersion, so it binds large fragments too weakly. A star marks what is adsorbed. Each fragment is alone in its cell on a clean face, where a film that grows is crowded and rough. Energies are electronic, with no zero-point energy unless they say so. The slab is Ni100, with its lowest 50 atoms held, in a cell of 1.32 nm² by 25 Å, with a dipole correction. Its k-mesh is 2×2 shifted for structures and 2×2 shifted for energies, which are extrapolated from a Gaussian smearing of 0.2 eV. Each energy had a search for lower electronic states. rev-vdW-DF2's also tested for a magnet, and the other methods have spin only where it found one. Wavenumbers are with the slab held still, so by the reduced mass the stretch of a bond to one of its atoms is too low, by up to about half where that atom is much the lighter. Reactants and products are each at their lowest found, and apart, from runs that aren't among those timed here. Atoms count as bonded within 1.22 times the sum of their covalent radii plus 0.1 Å, and hollows of different stacking aren't told apart.", "search": "The learned potential PET-MAD began 32 scans, and refined the lowest. Another learned potential climbed from 32 copies of the lowest tops. DFT tried 4 of the lowest paths, and a lower one may exist. Moves between sites and conformers are taken to be faster than the step. One calculator jumped between all these structures, which is the likely cause of any warning on its trajectory's energy.", "known_errors": ["Against 15 barriers of small molecules on Ru, Rh, Ir and NiAl, derived from measurements (three are those of functionals that match molecular beams, one of them RPBE), the mean absolute error was 0.41 eV (46% of the mean size) in rev-vdW-DF2, 0.50 (55%) in r²SCAN+rVV10, 0.35 (39%) in optB88-vdW and 0.16 (18%) in RPBE. On average rev-vdW-DF2 put the 7 from the gas 0.56 eV (77%) too low, the 5 splittings on the surface 0.29 eV (31%) too low and the 3 recombinations 0.28 eV (22%) too high. In rev-vdW-DF2, 29 differences between them of over 0.2 eV (0.87 on average) were 58% off, and 86% had the right sign. So rev-vdW-DF2 missed our pass mark (0.2 eV and 25%, with differences under 50% off and 85% right in sign). RPBE met it. Trends between faces are barely tested. No measured case had a halogen, a precursor or a large ligand, or was on Mo or a silicide.", "In all 26 whole reactions that were checked against tabulated enthalpies (of metal halides, carbonyls and RuO₄), all four methods put the way from the gaseous precursor to the film too far uphill, by a mean 1.6 to 1.9 eV a molecule (47% to 57% of the mean size). Their spread doesn't show this error, and how it's shared among the steps is unknown.", "A random 162 steps were searched again on PET-MAD alone, about three times as hard and from another seed. In rev-vdW-DF2 its top was over 0.1 eV lower (about 14% of a typical barrier) in 24, and that much higher in 11. Only 10 of the lower ones were converged saddles that lead to the products, and those were at most 0.5 eV lower.", "As a test of the program alone, VASP made r²SCAN+rVV10 single points on the same structures for 1099 steps of smaller fragments without spin. Its barriers differed from our DFT code's by a mean 0.004 eV (0.6% of their mean size), and by at most 0.03."], "outcome": "The top is a saddle that was converged on DFT's forces, with a negative curvature along its mode. DFT relaxations from its two sides gave the structures before and after it. Those could stop at 0.05 eV/Å, so either may be a shelf and no true minimum. It's the highest point of a path of several stages, not all of which DFT followed.", "top_above_the_reactants_eV": {"rev-vdW-DF2": 0.75, "r²SCAN+rVV10": 0.92, "optB88-vdW": 0.77, "RPBE": 1.11, "range": "0.36 eV, 41% of their mean size (0.17 eV without RPBE)"}, "reaction_energy_eV": {"rev-vdW-DF2": 0.25, "r²SCAN+rVV10": 0.34, "optB88-vdW": 0.26, "RPBE": 0.25, "range": "0.09 eV, 33% of their mean size (0.09 eV without RPBE)", "signs": "agree"}, "rates": {"about": "By transition-state theory, at kT/h over the highest in free energy of the top and the two sides, with no tunnelling, diffusion or count of equivalent paths. Where two fragments meet, a constant is per site, and is to be multiplied by both coverages. The adsorbate's atoms vibrate harmonically on a rigid slab, with imaginary modes and those under 50 cm⁻¹ raised to that, which understates the entropy of what is loosely bound.", "°C": [200, 300, 400], "forward": {"rev-vdW-DF2_zero_point_change_to_the_top_eV": -0.03, "rev-vdW-DF2_prefactor_over_the_top_at_300_°C_per_s": "2.6e+11", "log10_rate_constant_per_s": {"rev-vdW-DF2": [3.7, 5.1, 6.0], "r²SCAN+rVV10": [1.9, 3.6, 4.7], "optB88-vdW": [3.5, 4.9, 5.8], "RPBE": [-0.1, 1.9, 3.3], "range": [3.8, 3.2, 2.7], "range_without_RPBE": [1.8, 1.5, 1.3]}}, "backward": {"rev-vdW-DF2_zero_point_change_to_the_top_eV": -0.04, "rev-vdW-DF2_prefactor_over_the_top_at_300_°C_per_s": "1.8e+11", "log10_rate_constant_per_s": {"rev-vdW-DF2": [6.3, 7.2, 7.8], "r²SCAN+rVV10": [5.5, 6.5, 7.2], "optB88-vdW": [6.3, 7.1, 7.7], "RPBE": [2.5, 4.0, 5.1], "range": [3.8, 3.2, 2.7], "range_without_RPBE": [0.8, 0.7, 0.6]}}}, "in_rev-vdW-DF2": {"apart": {"Ni(CH3CH(CH3)NCHCHNC(CH3)CH3)*": "Ni to 3 Ni; C to 1 Ni (×2); N to 1 Ni", "Ni*": "Ni to 3 Ni", "CH3CH(CH3)NCHCHNC(CH3)CH3*": "N to 1 Ni; C to 1 Ni (×2); N to 2 Ni"}, "along_the_path": {"before": {"eV_against_the_top_on_the_structures_mesh": -0.28, "parting_Ni1–N11_Å": 1.92, "bonded": "Ni to 3 Ni; C to 1 Ni (×3); N to 1 Ni; N to 2 Ni"}, "top": {"eV_against_the_top_on_the_structures_mesh": 0.0, "parting_Ni1–N11_Å": 2.78, "bonded": "Ni to 4 Ni; C to 1 Ni (×3); N to 1 Ni; N to 2 Ni"}, "after": {"eV_against_the_top_on_the_structures_mesh": -0.08, "parting_Ni1–N11_Å": 3.49, "bonded": "Ni to 3 Ni; C to 1 Ni (×3); N to 1 Ni; N to 2 Ni"}}, "at_the_top": {"bonds_to_the_slab_Å": {"Ni1–Ni(s)": [2.22, 2.27, 2.5, 2.78], "C6–Ni(s)": [2.08], "N11–Ni(s)": [1.9], "C12–Ni(s)": [2.17], "C14–Ni(s)": [2.0], "N16–Ni(s)": [1.91, 2.0]}, "own_bonds_Å": {"C2–C6": 1.53, "C6–C7": 1.52, "C6–N11": 1.44, "N11–C12": 1.38, "C12–C14": 1.44, "C14–N16": 1.42, "N16–C17": 1.5, "C17–C19": 1.53, "C17–C23": 1.53}, "bader_charge_e": -0.56, "bader_charges_e": {"Ni1": 0.16, "C2": -0.0, "C6": 0.23, "C7": 0.01, "N11": -1.01, "C12": 0.31, "C14": 0.26, "N16": -0.98, "C17": 0.32, "C19": 0.01, "C23": 0.02}, "work_function_eV": {"clean": 5.34, "with_it": 4.13}, "d_band_centre_of_the_bonded_atoms_when_clean_eV": -1.46, "moment_of_the_cell_μB": {"clean": 64.57, "with_it": 63.36}, "largest_move_of_a_slab_atom_Å": 0.25, "wavenumbers_cm-1": "60i 76 83 88 92 124 142 158 189 197 209 220 221 243 244 256 275 294 318 355 390 418 438 453 496 538 604 642 769 796 818 865 883 897 902 921 931 944 965 1025 1074 1099 1124 1138 1149 1173 1238 1277 1312 1319 1338 1342 1356 1359 1368 1379 1408 1416 1423 1427 1437 1439 1448 2715 2821 2866 2901 2925 2931 2933 2984 2990 2998 3001 3004 3009 3011 3017", "structure_Å": "Ni1 0.00 0.00 1.72; C2 -2.41 3.88 2.84; H3 -2.28 4.83 2.29; H4 -3.49 3.70 2.92; H5 -2.01 4.01 3.86; C6 -1.74 2.68 2.17; C7 -2.11 1.42 2.95; H8 -1.70 0.48 2.50; H9 -1.72 1.51 3.99; H10 -3.19 1.27 2.99; N11 -0.33 2.75 1.93; C12 0.32 3.97 2.04; H13 -0.23 4.79 2.51; C14 1.74 4.25 1.96; H15 2.02 5.15 2.54; N16 2.80 3.39 1.61; C17 3.69 2.94 2.73; H18 4.53 2.41 2.22; C19 4.28 4.10 3.53; H20 5.04 3.71 4.22; H21 4.76 4.83 2.86; H22 3.51 4.62 4.13; C23 2.94 1.94 3.60; H24 2.07 2.41 4.08; H25 2.59 1.09 2.99; H26 3.60 1.55 4.39; Ni(s) 1.28 0.19 -0.08; Ni(s) -0.07 2.27 0.11; Ni(s) -0.06 -1.89 0.09; Ni(s) -1.37 0.19 -0.08; Ni(s) -2.50 2.40 0.24; Ni(s) 1.08 4.58 0.10; Ni(s) 2.45 2.31 0.07; Ni(s) 3.62 4.46 0.13"}}, "notes": ["Whatever has over nine atoms other than H is in a wider cell than the rest. Each energy is taken against its own cell's clean slab."], "run_times": ["a search for a fragment's poses with the learned potential PET-MAD (126 atoms): 1,246 s on 16 vCPUs (AMD EPYC).", "a search for a step's saddles with the learned potential PET-MAD (126 atoms): 3,210 s on 16 vCPUs (AMD EPYC).", "rev-vdW-DF2 search for a saddle and its ends in our DFT code, with the learned potential PET-MAD choosing the steps, 2 runs (126 atoms): 2,024 to 5,997 s each on 16 vCPUs (AMD EPYC, Intel Xeon).", "rev-vdW-DF2 relaxation of a slab in our DFT code (100 atoms): 535 s on 16 vCPUs (Intel Xeon).", "rev-vdW-DF2 single point on a slab in our DFT code, with a search for lower electronic states, 3 runs (100 to 126 atoms): 339 to 577 s each on 16 vCPUs (AMD EPYC, Intel Xeon).", "r²SCAN+rVV10 single point on a slab in our DFT code, with a search for lower electronic states, 2 runs (100 to 126 atoms): 732 to 945 s each on 16 vCPUs (AMD EPYC, Intel Xeon).", "optB88-vdW single point on a slab in our DFT code, with a search for lower electronic states, 2 runs (100 to 126 atoms): 224 to 526 s each on 16 vCPUs (Intel Xeon).", "RPBE single point on a slab in our DFT code, with a search for lower electronic states, 2 runs (100 to 126 atoms): 292 to 389 s each on 16 vCPUs (AMD EPYC, Intel Xeon).", "searches for saddles and their ends with a learned potential, and not DFT (126 atoms): 25 s on one shared H100.", "rev-vdW-DF2 force constants of an adsorbate by finite differences in our DFT code, 5 runs (126 atoms): 1,721 to 3,230 s each on 16 vCPUs (AMD EPYC, Intel Xeon)."]}